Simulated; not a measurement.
{"formula": "Hg3Se2Cl2", "space_group": "I2_13", "property": "point defect", "of": {"defect": "interstitial Cl"}, "method": {"name": "DD-RSH-CAM supercell at one k-point, with the atoms held where r²SCAN+rVV10 left them after a search in PBEsol, and corrected for its size", "program": "VASP 6.6.1, with our DFT code for the band gap and the permittivities, and pydefect 0.10.1 for the correction"}, "notes": ["Charges from +1 to −1 were calculated, in a supercell of 56 atoms whose images lie 12.8 Å apart. There, at one mean-value k-point, away from Γ, VASP relaxed nine defect structures with PBEsol, and then, with r²SCAN+rVV10, the best at each charge that the defect held. A relaxation stops, often at its first step in the second functional, once it is predicted to gain under 4 meV more in the first or 8 meV in the second, and that gain is counted. One that runs out of steps may have up to 50 meV left. The size correction (after Kumagai and Oba) uses a static permittivity of 14.2.", "VASP then ran DD-RSH-CAM on four of the defect's structures and on the perfect cell, with the atoms held. Those are the states that were stable in r²SCAN or might become so, and the hybrid hasn't tested any other charge. The valence-band top is the perfect cell's highest level, moved by r²SCAN's step from its k-point to the true top, and the gap of 3.5 eV is DD-RSH-CAM's by our DFT code. These values leave out spin–orbit coupling, which narrows the ground state's gap by 0.02 eV. DD-RSH-CAM's share of exact exchange falls from 100% at short range to 18% at long range, which is the inverse of the crystal's electronic permittivity, and is half way between at 0.4 Å.", "Only its likeliest places were calculated, so a lower one may have been missed. Only the nearest neighbours are listed, so longer bonds may be left out.", "The remaining notes are on the crystal's structure and ground state.", "The gap in r²SCAN+rVV10 is typically 20 to 30% too narrow, by our tests."], "caution": "Some of these results are doubtful; see the notes after them.", "structure": {"cell": {"a": 9.058}, "sites": [["Hg", "12b", 0.3084, 0, 0.25], ["Se", "8a", 0.2768, 0.2768, 0.2768], ["Cl", "8a", 0.0189, 0.0189, 0.0189]], "relaxed_in": "r²SCAN+rVV10", "starting_structure": "a measured one from the Crystallography Open Database"}, "values": {"host_band_gap_eV": 3.54, "stable_charges": [1, -1], "transition_levels": [{"charges": "+1/-1", "above_valence_band_eV": 2.66, "below_conduction_band_eV": 0.88}]}, "ground_state": {"method": "r²SCAN+rVV10", "program": "our DFT code", "energy_above_hull_meV_per_atom": 0, "magnetic_order": "none"}, "notes_on_the_results": {"notes": ["As the Fermi level rises through the gap, the defect's charge goes from +1 to −1. (+1/−1) lies 2.66 eV above the valence-band top and 0.88 eV below the conduction-band bottom. It takes more than one electron at once (negative U), and there the charge 0 lies 0.62 eV higher.", "Counting from the valence-band top, the study from r²SCAN+rVV10's energies, in HSE06's gap of 2.9 eV, has (+1/−1) at 2.10 eV. That puts (+1/−1) 0.79 eV below HSE06's conduction-band bottom.", "At a charge of −1, it has 4 Hg at 2.84 to 2.96 Å, 2 Se at 2.95 Å and 2 Cl at 3.12 Å, and 2 Se atoms have moved 0.7 Å away from it. At a charge of +1, it has 1 Se at 2.22 Å, and one Se atom has moved 1.1 Å away from it.", "At a charge of +1, DD-RSH-CAM leaves a force of 1.0 eV/Å, net of any in the perfect cell, on an atom, so that state might gain up to some tenths of an eV by relaxing.", "At a charge of −1 at least one starting structure didn't settle, or rearranged the whole cell, and is left out."], "on_the_method": {"known_error": "This sort of defect wasn't checked systematically, but donors' levels deeper than 0.1 eV were 0.4 eV from measured ones on average, and anion vacancies' 0.2 eV."}}, "run_times": {"this_property": ["Our DFT code, r²SCAN DFPT permittivity and Born charges with their ground state (14 atoms, 4×4×4 k-mesh, further k-points of its own for the field's response): 21 s on 16 vCPUs (AMD EPYC).", "Our DFT code, RPA@r²SCAN dielectric matrix at one q-point with its ground state (14 atoms, 1 k-point, 1,550 empty bands, 150 eV screening cutoff): 18 s on 16 vCPUs (AMD EPYC).", "Our DFT code, DD-RSH-CAM single point (14 atoms, 3×3×3 k-mesh): 36 s on 16 vCPUs (Intel Xeon).", "Our DFT code, DD-RSH-CAM's screened stand-in single point with band energies (14 atoms, 3×3×3 k-mesh, bands at 1 k-point): 73 s on 16 vCPUs (Intel Xeon).", "Our DFT code, r²SCAN single point, 2 runs (14 atoms): 10 s (3×3×3 k-mesh) and 23 s (5×5×5 k-mesh) on 4 vCPUs (Intel Xeon).", "Our DFT code, r²SCAN single point with band energies, 2 runs (14 atoms, 3×3×3 k-mesh): 20 s (bands at 9 k-points) and 23 s (bands at 22 k-points) on 4 vCPUs (Intel Xeon).", "Our DFT code, HSE06 single point with band energies (14 atoms, 3×3×3 k-mesh, bands at 1 k-point): 30 s on 16 vCPUs (AMD EPYC).", "Our DFT code, r²SCAN single point with band energies (14 atoms, 4×4×4 k-mesh, bands at 4 k-points): 19 s on 4 vCPUs (Intel Xeon).", "Our DFT code, r²SCAN DFPT Γ-point phonons, permittivity and Born charges with their ground state (14 atoms, 4×4×4 k-mesh, further k-points of its own for the field's response): 45 s on 16 vCPUs (AMD EPYC).", "pydefect, finite-size charge corrections, 17 runs: 2 to 3 s each on 4 vCPUs, summing to 44 s.", "Its runs, timed or not, include those on the perfect crystal, and the semilocal search for the defect's structures."]}}